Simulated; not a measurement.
{"formula": "NbV2Ir3", "space_group": "P4/mmm", "property": "magnetic ground state among collinear orders", "method": {"name": "r²SCAN", "program": "dft", "known_error": "On metals of V to Ni other than oxides and halides in our tests, it told rightly whether a magnet has a net moment or is an antiferromagnet in 82 of 96, made strong magnets' net moments 14% too large on average, and gave moments to 13 of 22 that have no magnetic order. Its competing phases and elements may have used any of our builds. Put on one zero, their energies agreed within 0.13 meV per atom in nine of ten, but about one magnetic run in fifty ended in another state."}, "notes": ["The moments are spins alone, and a site's is that within a sphere whose radius is about 0.4 of its atom's shortest bond.", "The values with spin–orbit coupling rest on a further run, with no atom moved and the spins started along c. All the others leave it out.", "The polarisation is averaged over about 0.1 eV.", "Moments that are too large can reverse the polarisation's sign, as they do in iron.", "In our tests r²SCAN made most magnetic metals' net moments too large, a few by over half. A weak moment can be several times too large, and even a large one may not be real."], "caution": "Some of these results are doubtful; see the notes after them.", "values": {"magnetic_order": "ferromagnetic", "kind_of_order_is_decided_in_this_method": false, "net_moment_μB_per_formula_unit": 1.71, "magnetisation_T": 0.23, "site_moments_μB": {"V": 0.79}, "spin_polarisation_at_fermi_level_percent": 9, "with_spin_orbit": {"sizes_of_spin_moments_μB": {"V": 0.85}, "net_spin_moment_μB_per_formula_unit": 1.82}, "without_it_on_the_same_k_points": {"sizes_of_spin_moments_μB": {"V": 0.85}, "net_spin_moment_μB_per_formula_unit": 1.83}, "list_of_orders": [{"order": "spins opposed in none of the V–V pairs at 2.80 Å, all at 3.59 Å and none at 7.48 Å", "energy_meV_per_magnetic_atom": -1.3}, {"order": "parallel spins", "energy_meV_per_magnetic_atom": 0}, {"order": "spins opposed in none of the V–V pairs at 2.80 Å, all at 3.59 Å and all at 7.48 Å", "energy_meV_per_magnetic_atom": 0.6}, {"order": "spins opposed in half of the V–V pairs at 2.80 Å, none at 3.59 Å and all at 7.48 Å", "energy_meV_per_magnetic_atom": 1.8}]}, "structure": {"cell": {"a": 2.801, "c": 11.051}, "sites": [["Nb", "1a", 0, 0, 0], ["V", "2g", 0, 0, 0.3379], ["Ir", "1d", 0.5, 0.5, 0.5], ["Ir", "2h", 0.5, 0.5, 0.1846]], "relaxed_in": "r²SCAN", "starting_structure": "a calculated one from the Alexandria database"}, "ground_state": {"method": "r²SCAN", "program": "dft", "energy_above_hull_meV_per_atom": 43}, "notes_on_the_results": {"notes": ["By their coarse meshes of k-points, the list's energies can be several meV off.", "The magnetic order is undecided, since the lowest states are too close to rank with confidence. One of them has opposed spins and no net moment, and the values are for another.", "This is the lowest state found from 15 collinear starts. The list's distances and energies, per V, are from rougher runs with fewer k-points, on the structure relaxed from parallel spins. With the two compared states relaxed and with the full k-points, the best other state lies 0.1 meV per V higher. The list leaves out further states, from +2.6 up."]}}